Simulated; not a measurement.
{"material": "amorphous Ga₂Zn₂O₅ on 4H-SiC", "family": "amorphous insulators on GaN and silicon carbide", "design": {"channel": "4H-SiC", "host": "Zn", "guest": "Ga", "share": 0.5, "nitrogen": 0}, "what": "one cell of amorphous Ga₂Zn₂O₅", "formula": "Ga30Zn30O75", "method": "Quenched from the melt with the learned potential PET-MAD, which also gave the vibrations, and relaxed with its cell in r²SCAN (our DFT code). The gap with vibrations is from one snapshot, so its difference from the gap at rest is noisy. A gap is at Γ. It passes over one filled level for every 20 anions, and up to as many empty ones that are spread over fewer than ten atoms. The optical permittivity is from r²SCAN in VASP.", "check_against_measurements": {"summary": "Barriers for holes were compared with 18 photoemission values from three groups, mostly of simple oxides on GaN. A change of insulator within one group's values was 0.63 eV off, against 1.03 eV for predicting no change, but among the metal oxides alone it was hardly better than predicting no change. Barriers for electrons failed the same check (1.6 eV off, no better than no change), and oxynitrides, the interface's own dipole and the other properties are unchecked.", "properties": {"barrier for holes": {"bar": "missed, with an error in a change of 0.63 eV, where 0.5 was allowed and predicting no change gives 1.03", "least_change_taken_as_resolved": "0.65 eV"}}, "failed": {"barrier for electrons": "an error in a change of 1.63 eV, against a bar of 0.50 and 1.60 for predicting no change"}}, "known_limit": "Against 12 measured cases on GaN and SiC, ten of this method's conduction edges were within about 0.8 eV, as often high as low. MgO's was about 3 eV too low, and that of an oxide of Al and Ti 1.5 eV too high. So a change in the barrier for electrons between insulators was no better than predicting none.", "caveats": ["By our own rule, a cell is partly crystallised if its cations' strongest Bragg peak is over half a perfect crystal's. Glassy ones have 0.15 to 0.4 of it, and some lie between.", "The hybrid's gaps of these glasses can miss those of real films by about 2 eV either way. Silica's is 9.9 eV against a measured 8.9 (Afanas'ev and Stesmans, 2000), and MgO's barriers on GaN are 2.3 eV for holes and 0.1 for electrons, against a measured 1.2 and 2.8 (Supardan and colleagues, 2019)."], "quench_ps": 14.7, "partly_crystallised": false, "density_g_cm3": 4.976, "optical_permittivity_zz": 3.568, "gap_ev": {"r2scan": 1.905, "hse06": 3.137, "dielectric_dependent_pbe0": 4.166, "dielectric_dependent_pbe0_with_vibrations": 3.833}, "cations": {"Ga": {"anions_around": 4.267, "median_bond_angstrom": 1.867}, "Zn": {"anions_around": 4.033, "median_bond_angstrom": 1.977}}, "largest_force_left_ev_angstrom": 0.039, "structure_from_learned_potential": {"lattice_angstrom": [[12.067, 0.0, 0.0], [0.0, 12.067, 0.0], [0.0, 0.0, 12.067]], "sites_fractional": [["Ga", 0.9402, 0.7529, 0.1357], ["O", 0.0937, 0.7228, 0.8123], ["O", 0.4313, 0.7333, 0.4879], ["Ga", 0.0891, 0.5847, 0.2929], ["O", 0.7944, 0.4372, 0.9324], ["O", 0.8167, 0.6751, 0.1794], ["O", 0.5019, 0.8863, 0.3432], ["O", 0.2729, 0.444, 0.426], ["Ga", 0.0168, 0.3298, 0.6232], ["Ga", 0.3054, 0.9821, 0.7895], ["O", 0.0696, 0.7, 0.1918], ["O", 0.5796, 0.3269, 0.9933], ["O", 0.3763, 0.7577, 0.1988], ["O", 0.5387, 0.2039, 0.1999], ["Ga", 0.4744, 0.303, 0.0962], ["O", 0.7538, 0.2137, 0.8255], ["O", 0.948, 0.2871, 0.1732], ["Ga", 0.4215, 0.8819, 0.478], ["Zn", 0.7301, 0.5626, 0.2498], ["O", 0.2626, 0.9744, 0.949], ["O", 0.9985, 0.4736, 0.2526], ["O", 0.2352, 0.6967, 0.0155], ["Ga", 0.4421, 0.1286, 0.5621], ["Ga", 0.3186, 0.226, 0.7429], ["Zn", 0.9579, 0.3419, 0.3393], ["Ga", 0.7474, 0.7115, 0.4698], ["Ga", 0.618, 0.9339, 0.9435], ["Ga", 0.0191, 0.1851, 0.0761], ["O", 0.649, 0.424, 0.7511], ["Zn", 0.8301, 0.0166, 0.0875], ["Ga", 0.7888, 0.2881, 0.1828], ["O", 0.2357, 0.5872, 0.2486], ["Ga", 0.4786, 0.7834, 0.8098], ["O", 0.4777, 0.5552, 0.3238], ["Zn", 0.0232, 0.1356, 0.4917], ["O", 0.7213, 0.4274, 0.1609], ["Zn", 0.3773, 0.0891, 0.9856], ["O", 0.9246, 0.3948, 0.7351], ["O", 0.1746, 0.4727, 0.8699], ["Ga", 0.8023, 0.8069, 0.9101], ["Zn", 0.2224, 0.2985, 0.4774], ["O", 0.7594, 0.1697, 0.0953], ["Zn", 0.4443, 0.63, 0.604], ["Ga", 0.2286, 0.7226, 0.1636], ["Zn", 0.2064, 0.3302, 0.9541], ["Zn", 0.2846, 0.0858, 0.3846], ["Zn", 0.8257, 0.7051, 0.69], ["O", 0.6664, 0.9651, 0.192], ["O", 0.557, 0.0663, 0.9931], ["O", 0.6836, 0.7502, 0.6022], ["O", 0.1467, 0.4144, 0.6211], ["Zn", 0.3076, 0.8217, 0.965], ["Ga", 0.725, 0.8078, 0.2015], ["O", 0.5855, 0.8916, 0.8], ["O", 0.2764, 0.5988, 0.6405], ["O", 0.7735, 0.6549, 0.8359], ["O", 0.7698, 0.9754, 0.9361], ["Zn", 0.0211, 0.8578, 0.8184], ["O", 0.1285, 0.8041, 0.5869], ["O", 0.1827, 0.3854, 0.1147], ["O", 0.1385, 0.0445, 0.4348], ["Ga", 0.7843, 0.3632, 0.7973], ["Zn", 0.6301, 0.5766, 0.8131], ["O", 0.0049, 0.1815, 0.6463], ["O", 0.3908, 0.1063, 0.812], ["O", 0.3869, 0.3648, 0.7576], ["O", 0.2986, 0.9193, 0.382], ["Zn", 0.6367, 0.9646, 0.3576], ["O", 0.5656, 0.3283, 0.4009], ["Zn", 0.263, 0.4667, 0.741], ["Ga", 0.2506, 0.2623, 0.1737], ["Zn", 0.146, 0.9949, 0.0729], ["O", 0.3999, 0.3694, 0.2163], ["Zn", 0.128, 0.6188, 0.9312], ["Zn", 0.8723, 0.5871, 0.9435], ["O", 0.6824, 0.8048, 0.0136], ["O", 0.7053, 0.5816, 0.4041], ["Ga", 0.0305, 0.4142, 0.1074], ["O", 0.7696, 0.2398, 0.564], ["O", 0.8015, 0.2916, 0.3348], ["O", 0.7476, 0.0338, 0.6683], ["O", 0.6749, 0.0937, 0.4345], ["O", 0.4432, 0.1238, 0.4097], ["O", 0.8878, 0.6952, 0.5432], ["O", 0.6027, 0.7101, 0.1986], ["O", 0.5347, 0.2262, 0.6386], ["Zn", 0.8482, 0.0321, 0.8015], ["O", 0.9065, 0.0322, 0.4536], ["Ga", 0.5547, 0.0587, 0.152], ["Ga", 0.7948, 0.0873, 0.5326], ["Ga", 0.4537, 0.2528, 0.3258], ["Zn", 0.6721, 0.1902, 0.9621], ["O", 0.284, 0.2348, 0.3229], ["Ga", 0.5632, 0.7056, 0.0519], ["O", 0.5903, 0.5729, 0.9825], ["O", 0.3073, 0.207, 0.5869], ["O", 0.0161, 0.824, 0.3763], ["Ga", 0.6907, 0.251, 0.4311], ["Zn", 0.2107, 0.7333, 0.7067], ["O", 0.4368, 0.9792, 0.5924], ["Ga", 0.1983, 0.5294, 0.5275], ["O", 0.0926, 0.6058, 0.4465], ["O", 0.9266, 0.7546, 0.9831], ["O", 0.744, 0.8297, 0.3668], ["Ga", 0.6692, 0.4484, 0.0188], ["O", 0.8686, 0.8849, 0.1853], ["O", 0.8483, 0.8482, 0.7682], ["O", 0.0042, 0.5256, 0.0014], ["Ga", 0.0259, 0.7378, 0.4993], ["Zn", 0.6735, 0.181, 0.6919], ["O", 0.1576, 0.1482, 0.1359], ["O", 0.3339, 0.8294, 0.7815], ["Ga", 0.3455, 0.4946, 0.2982], ["O", 0.9988, 0.0093, 0.8299], ["O", 0.5012, 0.4847, 0.5741], ["Zn", 0.1617, 0.9542, 0.5627], ["O", 0.4716, 0.7986, 0.9681], ["O", 0.1944, 0.0166, 0.699], ["Zn", 0.09, 0.122, 0.7713], ["Zn", 0.0221, 0.4149, 0.8619], ["Zn", 0.1379, 0.9091, 0.3296], ["Ga", 0.3683, 0.9028, 0.2401], ["Zn", 0.4833, 0.7127, 0.3213], ["O", 0.5014, 0.6485, 0.755], ["Zn", 0.6895, 0.8861, 0.6771], ["O", 0.0456, 0.2986, 0.4632], ["Ga", 0.5179, 0.3785, 0.677], ["O", 0.346, 0.2407, 0.0409], ["O", 0.0303, 0.3014, 0.9779], ["O", 0.2022, 0.8886, 0.1827], ["O", 0.4075, 0.0178, 0.1513], ["O", 0.9871, 0.041, 0.0635], ["Zn", 0.5726, 0.4906, 0.4337], ["O", 0.1892, 0.2387, 0.8201], ["Zn", 0.8881, 0.9131, 0.3494]]}, "structure_after_r2scan": {"lattice_angstrom": [[12.189, 0.107, -0.141], [0.107, 12.005, -0.044], [-0.141, -0.044, 11.984]], "sites_fractional": [["Ga", 0.939, 0.7538, 0.1396], ["O", 0.0923, 0.7263, 0.8121], ["O", 0.4254, 0.7296, 0.485], ["Ga", 0.0922, 0.587, 0.2913], ["O", 0.7927, 0.4343, 0.9345], ["O", 0.8193, 0.6774, 0.1862], ["O", 0.5018, 0.8829, 0.3452], ["O", 0.2731, 0.4446, 0.4288], ["Ga", 0.0174, 0.3333, 0.6223], ["Ga", 0.3002, 0.9815, 0.7904], ["O", 0.0718, 0.7007, 0.1884], ["O", 0.5765, 0.3259, 0.9959], ["O", 0.3788, 0.7566, 0.1943], ["O", 0.5372, 0.2014, 0.2013], ["Ga", 0.4733, 0.3032, 0.0985], ["O", 0.7558, 0.2106, 0.8287], ["O", 0.9499, 0.2876, 0.1717], ["Ga", 0.4213, 0.8787, 0.4785], ["Zn", 0.7254, 0.5669, 0.2474], ["O", 0.2611, 0.9722, 0.9483], ["O", 0.0016, 0.4767, 0.2503], ["O", 0.2351, 0.695, 0.0139], ["Ga", 0.4419, 0.1257, 0.5646], ["Ga", 0.3171, 0.226, 0.7428], ["Zn", 0.9606, 0.3479, 0.3369], ["Ga", 0.748, 0.7117, 0.4684], ["Ga", 0.6203, 0.9354, 0.9437], ["Ga", 0.0221, 0.1845, 0.0751], ["O", 0.6488, 0.4197, 0.7506], ["Zn", 0.8357, 0.0186, 0.0875], ["Ga", 0.7929, 0.2889, 0.1834], ["O", 0.2382, 0.5907, 0.2534], ["Ga", 0.4792, 0.786, 0.8068], ["O", 0.4789, 0.553, 0.3237], ["Zn", 0.0238, 0.1389, 0.4875], ["O", 0.7228, 0.4279, 0.1607], ["Zn", 0.3737, 0.0882, 0.9865], ["O", 0.9228, 0.3952, 0.7348], ["O", 0.1743, 0.4737, 0.8723], ["Ga", 0.8025, 0.8057, 0.9095], ["Zn", 0.222, 0.2981, 0.475], ["O", 0.7609, 0.1685, 0.0977], ["Zn", 0.4392, 0.6273, 0.6024], ["Ga", 0.2303, 0.7219, 0.1626], ["Zn", 0.2079, 0.3306, 0.9559], ["Zn", 0.2862, 0.0855, 0.3858], ["Zn", 0.8262, 0.7047, 0.6888], ["O", 0.6599, 0.9606, 0.1942], ["O", 0.5564, 0.0669, 0.9934], ["O", 0.6843, 0.7513, 0.6002], ["O", 0.1436, 0.4184, 0.6237], ["Zn", 0.3095, 0.817, 0.9632], ["Ga", 0.7248, 0.8094, 0.2018], ["O", 0.5861, 0.8918, 0.7994], ["O", 0.2753, 0.5991, 0.6434], ["O", 0.7724, 0.6536, 0.833], ["O", 0.7696, 0.9754, 0.9369], ["Zn", 0.0178, 0.8617, 0.81], ["O", 0.1217, 0.8071, 0.5899], ["O", 0.1819, 0.3866, 0.1174], ["O", 0.1387, 0.0465, 0.43], ["Ga", 0.7863, 0.3607, 0.7973], ["Zn", 0.6312, 0.5757, 0.8088], ["O", 0.0044, 0.1851, 0.6431], ["O", 0.3869, 0.104, 0.8139], ["O", 0.386, 0.3643, 0.7571], ["O", 0.2998, 0.9203, 0.3806], ["Zn", 0.6332, 0.9637, 0.3611], ["O", 0.5696, 0.3278, 0.4018], ["Zn", 0.2619, 0.468, 0.7451], ["Ga", 0.2521, 0.2627, 0.1749], ["Zn", 0.1483, 0.9935, 0.0701], ["O", 0.3985, 0.3674, 0.2201], ["Zn", 0.1218, 0.6213, 0.9328], ["Zn", 0.8676, 0.5845, 0.9463], ["O", 0.6832, 0.8043, 0.013], ["O", 0.7047, 0.5805, 0.4046], ["Ga", 0.0308, 0.4139, 0.1054], ["O", 0.7696, 0.2407, 0.5671], ["O", 0.8072, 0.2929, 0.3364], ["O", 0.7465, 0.0342, 0.6688], ["O", 0.6841, 0.094, 0.4297], ["O", 0.4465, 0.1216, 0.4114], ["O", 0.8887, 0.6948, 0.542], ["O", 0.6063, 0.7061, 0.1974], ["O", 0.5326, 0.2237, 0.6419], ["Zn", 0.8452, 0.0406, 0.8073], ["O", 0.9111, 0.029, 0.462], ["Ga", 0.5509, 0.056, 0.1518], ["Ga", 0.7991, 0.0876, 0.5365], ["Ga", 0.457, 0.251, 0.329], ["Zn", 0.6705, 0.1893, 0.9638], ["O", 0.2848, 0.2339, 0.3253], ["Ga", 0.5655, 0.7059, 0.049], ["O", 0.5927, 0.5729, 0.9783], ["O", 0.3073, 0.205, 0.5858], ["O", 0.0168, 0.8246, 0.3733], ["Ga", 0.6964, 0.2514, 0.4286], ["Zn", 0.2088, 0.7345, 0.7087], ["O", 0.4397, 0.976, 0.5938], ["Ga", 0.1964, 0.5293, 0.5297], ["O", 0.0918, 0.6065, 0.446], ["O", 0.9227, 0.7493, 0.9864], ["O", 0.7454, 0.8312, 0.3675], ["Ga", 0.6675, 0.446, 0.0175], ["O", 0.867, 0.8882, 0.1861], ["O", 0.8488, 0.8472, 0.769], ["O", 0.0035, 0.5247, 0.9982], ["Ga", 0.0234, 0.7386, 0.4978], ["Zn", 0.6733, 0.1822, 0.6914], ["O", 0.1612, 0.1479, 0.1342], ["O", 0.3333, 0.829, 0.7797], ["Ga", 0.3466, 0.4945, 0.3035], ["O", 0.9961, 0.0144, 0.8258], ["O", 0.4985, 0.4814, 0.573], ["Zn", 0.1535, 0.956, 0.5604], ["O", 0.4718, 0.7985, 0.9657], ["O", 0.1909, 0.019, 0.6972], ["Zn", 0.0882, 0.1251, 0.7713], ["Zn", 0.0253, 0.4148, 0.8595], ["Zn", 0.1383, 0.9083, 0.3289], ["Ga", 0.3673, 0.9022, 0.2383], ["Zn", 0.4858, 0.7107, 0.3184], ["O", 0.5026, 0.65, 0.7521], ["Zn", 0.6884, 0.8876, 0.6771], ["O", 0.048, 0.301, 0.4616], ["Ga", 0.5153, 0.3767, 0.6783], ["O", 0.3452, 0.2422, 0.0412], ["O", 0.0321, 0.2999, 0.9759], ["O", 0.2033, 0.8869, 0.1827], ["O", 0.4055, 0.0175, 0.1501], ["O", 0.9903, 0.0398, 0.0627], ["Zn", 0.5761, 0.4909, 0.4369], ["O", 0.1893, 0.2413, 0.818], ["Zn", 0.8869, 0.9154, 0.3512]]}, "run_times": ["r²SCAN and HSE06 on the channel's crystal in our DFT code (8 atoms): 8 s on 16 vCPUs (Intel Xeon).", "melt, quench and vibrations of the glass with PET-MAD, 6 runs (135 atoms): 3,164 to 4,138 s each on 4 vCPUs (AMD EPYC).", "r²SCAN relaxation of the glass in our DFT code, 6 runs (135 atoms): 243 to 547 s each on 16 vCPUs (AMD EPYC, Intel Xeon).", "levels of the glass in our DFT code, once with HSE06 and twice with dielectric-dependent PBE0, 6 runs (135 atoms): 527 to 1,126 s each on 16 vCPUs (AMD EPYC, Intel Xeon).", "melt and quench of the insulator on the channel with PET-MAD, 10 runs (306 atoms): 838 to 2,071 s each on 16 vCPUs (AMD EPYC, Intel Xeon).", "r²SCAN relaxation of the stack in our DFT code, 10 runs (402 atoms): 218 to 411 s each on 16 vCPUs (AMD EPYC, Intel Xeon)."]}